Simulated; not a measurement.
{"material": "amorphous SiO₂/largely crystalline HfO₂ with an oxide layer of 50% Ti and 50% U", "family": "dipole layers between amorphous silica and largely crystalline hafnia", "design": {"dopant": "U", "codopant": "Ti", "share": 50}, "added_cations_1e14_per_cm2": {"Ti": 3.63, "U": 3.63}, "method": "Learned potentials made this structure. NEP89 quenched the two films, and PET-MAD relaxed them, and then, with every mass set to 25 u, melted the middle of the stack at 5000 K, held it at 3200 K for 4.5 ps, cooled it to 1400 K in 9 ps and then to 100 K, and relaxed it. r²SCAN at 500 eV (PAW, Γ point, dipole correction) then relaxed it for up to 12 steps, towards 0.12 eV/Å. Atoms tagged 0 stayed where the potentials put them, and those tagged 2 moved as one body. The undoped stacks' and crystalline oxides' values were calculated beforehand in the DFT code, with the same PAW files. A threshold shift is the vacuum step of a blank, which is the same stack with a layer of HfO₂, less this stack's.", "check_against_measurements": "This method missed its check: for six elements, differences between mean shifts were 0.32 V off, where 0.25 was allowed and predicting no change gives 0.44. That supports a large change's direction, and not its size. The other quantities are unchecked. Measured with Ti alone, in other stacks: about +0.25 V for 1 nm of its oxide (Maeng et al., Applied Physics Letters 96, 082905, 2010). No measured shift was compared for U.", "limits": "There is no silicon channel, gate metal or fixed charge, and the layer was put at the interface by hand. The potentials have no explicit long-range electrostatics. PET-MAD's energies favour large dipoles more than r²SCAN's do, so it probably exaggerates differences between layers. The slab's free faces can set its gap. The melt's height is fixed by an assumed volume for each oxide, which the added thickness mostly repeats.", "note": "This is one small glass. Its step scatters from glass to glass by 0.6 to 1.2 V, depending on the layer, so only the mean of many is a prediction. A state's shares are as the DFT code divides it among the atoms, and another division would give other shares.", "zero_of_the_shifts": "The blank only adds HfO₂ to HfO₂, which should shift nothing, yet its vacuum step lies 0.26 ± 0.05 V from that of the stack with no layer, for an unknown cause. So the zero of these shifts is unsure by about that much, and those from the blank were mostly more negative than the measured ones. This layer's mean shift is negative from the blank and positive from the stack with no layer, so the calculation doesn't show which way it moves a threshold.", "threshold_shift_of_all_cells_V": {"mean": -0.193, "standard_error": 0.068, "cells": 116, "mean_from_the_stack_with_no_layer": 0.072}, "r2SCAN": {"vacuum_step_hafnia_less_silica_eV": -1.207, "slab_gap_eV": 1.305, "highest_filled_state_shares": {"O": 0.95, "Si": 0.0, "Hf": 0.05, "Ti": 0.0, "U": 0.0}, "lowest_empty_state_shares": {"O": 0.09, "Si": 0.0, "Hf": 0.0, "Ti": 0.0, "U": 0.91}, "threshold_shift_V": -0.158, "largest_force_left_eV_per_angstrom": 0.748, "dopants": {"Ti": {"effective_coordination_number": 4.06, "oxygen_bond_angstrom": 1.831, "share_of_its_oxygens_on_Si": 0.56, "share_of_its_oxygens_on_Hf": 0.19}, "U": {"effective_coordination_number": 4.98, "oxygen_bond_angstrom": 2.053, "share_of_its_oxygens_on_Si": 0.43, "share_of_its_oxygens_on_Hf": 0.38}}, "Si_O_Si_bridges": 38, "oxygens_on_one_Si": 20, "O_O_bonds": 0}, "structure_from_the_learned_potentials": {"cell_angstrom": [10.5, 10.5, 30.0], "elements": "O O O O O Si Si O Si Si Si Si O O O O O O Si O O O Si O Si Si O Si Si O O O O O O Si O O O O Si O O O O Si Si Si O O O Si Si Si O O O O O O O Si O O O Si O O Si Si O O Hf O O O Hf Hf O O O O Hf O O Hf O O Hf O Hf O O O Hf O O O O O Hf Hf O O O O O O O Hf O O O O O O O Hf Hf Hf Hf O O O O O Hf O O Hf Hf O O Hf Hf O O Hf Hf O Hf Hf O O O O O O O O O Ti O O O O O U O U O Ti O Ti U O O O O Ti O U", "tags": "0001110111010010110000111011001110100011000101001010110000100111100011111221121121211121112222111222211222222112111211222111222222121121121112211111111111111111111111111111", "positions_angstrom": [[0.65, 7.372, 8.715], [7.923, 1.244, 8.943], [8.606, 9.774, 5.93], [2.859, 1.027, 13.684], [0.412, 9.213, 10.498], [7.46, 6.921, 10.132], [7.054, 9.508, 6.373], [6.342, 8.029, 10.508], [8.192, 2.827, 9.321], [7.584, 3.022, 14.265], [3.577, 5.791, 7.305], [1.481, 8.413, 11.393], [9.646, 9.429, 8.238], [1.666, 3.479, 5.378], [8.932, 7.6, 10.207], [0.365, 2.667, 7.476], [1.193, 5.398, 10.652], [4.966, 9.058, 17.6], [6.63, 6.561, 7.108], [2.725, 1.775, 7.0], [2.504, 6.864, 6.706], [7.392, 6.573, 8.553], [3.867, 4.645, 12.486], [3.434, 0.907, 10.781], [8.513, 9.297, 13.47], [6.426, 0.661, 8.681], [5.972, 0.172, 10.168], [6.835, 4.131, 11.604], [10.016, 9.482, 6.67], [9.395, 3.806, 5.606], [9.494, 3.181, 10.235], [7.283, 5.649, 11.14], [0.641, 7.381, 12.272], [0.58, 0.2, 6.487], [7.722, 9.577, 12.067], [1.262, 1.297, 7.49], [8.175, 3.65, 7.919], [7.003, 2.709, 5.679], [6.893, 3.259, 10.234], [2.577, 7.666, 10.468], [0.353, 3.848, 6.33], [1.536, 0.612, 8.918], [5.041, 6.431, 7.397], [9.908, 10.128, 13.382], [3.737, 4.37, 6.56], [6.386, 0.503, 15.121], [5.783, 1.675, 5.989], [3.136, 2.977, 5.994], [3.822, 5.613, 11.192], [4.432, 2.27, 5.262], [2.544, 3.68, 12.382], [7.929, 3.869, 6.332], [2.618, 6.048, 10.216], [1.984, 1.393, 10.251], [6.676, 9.743, 7.946], [6.801, 7.912, 6.203], [5.627, 1.62, 7.623], [6.175, 0.134, 5.547], [5.369, 4.013, 12.315], [0.434, 5.36, 6.946], [0.163, 8.031, 6.253], [10.08, 8.397, 9.398], [0.94, 1.254, 11.493], [1.84, 2.969, 9.964], [8.914, 3.956, 19.828], [0.928, 6.899, 7.159], [2.892, 5.455, 8.737], [7.207, 5.324, 6.222], [6.327, 9.477, 11.236], [1.765, 8.044, 16.046], [4.896, 10.432, 15.083], [6.424, 1.868, 14.227], [3.115, 2.881, 19.091], [1.574, 0.353, 22.726], [10.318, 8.458, 24.736], [7.855, 3.465, 12.707], [0.308, 2.906, 15.446], [3.322, 1.77, 23.209], [0.263, 8.031, 16.672], [8.555, 7.103, 19.044], [6.823, 0.4, 24.68], [0.372, 9.433, 19.859], [10.32, 7.018, 23.212], [3.425, 9.666, 20.034], [3.523, 1.639, 17.175], [8.421, 5.747, 20.614], [5.07, 8.133, 22.922], [3.62, 4.48, 20.251], [1.7, 5.708, 20.562], [6.692, 1.62, 21.099], [5.071, 9.606, 24.311], [8.582, 5.604, 22.726], [3.321, 0.4, 24.682], [8.568, 8.13, 22.924], [3.364, 8.14, 18.66], [0.614, 4.825, 15.785], [1.571, 7.059, 19.044], [6.817, 8.459, 24.738], [5.07, 2.884, 22.919], [6.822, 5.649, 24.681], [5.071, 4.356, 24.309], [5.071, 5.81, 20.647], [7.229, 4.426, 14.993], [10.324, 5.649, 24.686], [3.321, 5.651, 24.684], [3.322, 8.46, 24.736], [8.582, 0.353, 22.726], [1.573, 5.603, 22.727], [10.323, 0.398, 24.684], [1.614, 0.23, 20.615], [6.602, 4.496, 20.556], [8.571, 2.882, 22.924], [3.315, 1.582, 21.068], [5.06, 2.066, 19.198], [3.322, 6.911, 21.091], [1.57, 8.131, 22.925], [6.815, 6.934, 21.114], [6.983, 2.863, 19.468], [3.319, 7.021, 23.211], [6.818, 7.02, 23.212], [1.571, 9.606, 24.311], [2.92, 7.048, 16.724], [2.377, 3.093, 15.273], [2.637, 4.229, 17.672], [5.076, 0.357, 22.726], [10.323, 3.209, 24.733], [8.571, 9.604, 24.311], [6.819, 3.21, 24.735], [1.574, 2.881, 22.922], [1.573, 4.355, 24.311], [10.304, 2.556, 19.378], [3.323, 3.209, 24.735], [1.636, 1.477, 19.04], [5.062, 0.525, 20.584], [6.82, 1.772, 23.21], [10.321, 6.463, 21.032], [8.427, 1.553, 18.828], [8.574, 4.355, 24.31], [10.254, 8.132, 18.571], [8.754, 9.468, 17.742], [8.748, 0.852, 17.018], [10.322, 1.768, 23.209], [5.072, 5.606, 22.725], [4.768, 4.925, 16.288], [10.316, 4.967, 12.982], [2.406, 9.22, 15.003], [6.903, 4.032, 17.797], [0.016, 1.537, 21.068], [1.191, 3.937, 19.828], [2.256, 9.329, 17.4], [7.581, 9.946, 14.669], [10.446, 6.66, 13.72], [8.913, 7.752, 13.818], [0.871, 0.842, 15.363], [10.27, 2.272, 17.308], [5.146, 9.582, 12.341], [2.147, 9.514, 12.365], [6.713, 8.348, 18.271], [6.384, 9.586, 19.731], [2.747, 4.99, 15.823], [8.762, 2.321, 15.18], [3.639, 0.076, 12.37], [5.037, 6.944, 18.967], [6.5, 5.132, 16.491], [2.975, 0.354, 15.952], [0.223, 2.419, 13.438], [6.82, 0.848, 16.652], [6.899, 7.003, 16.855], [1.411, 7.002, 14.75], [0.864, 0.693, 13.373], [3.64, 5.373, 13.912], [0.625, 3.656, 11.555]]}, "structure_after_r2SCAN": {"cell_angstrom": [10.5, 10.5, 30.0], "elements": "O O O O O Si Si O Si Si Si Si O O O O O O Si O O O Si O Si Si O Si Si O O O O O O Si O O O O Si O O O O Si Si Si O O O Si Si Si O O O O O O O Si O O O Si O O Si Si O O Hf O O O Hf Hf O O O O Hf O O Hf O O Hf O Hf O O O Hf O O O O O Hf Hf O O O O O O O Hf O O O O O O O Hf Hf Hf Hf O O O O O Hf O O Hf Hf O O Hf Hf O O Hf Hf O Hf Hf O O O O O O O O O Ti O O O O O U O U O Ti O Ti U O O O O Ti O U", "tags": "0001110111010010110000111011001110100011000101001010110000100111100011111221121121211121112222111222211222222112111211222111222222121121121112211111111111111111111111111111", "positions_angstrom": [[0.65, 7.372, 8.715], [7.923, 1.244, 8.943], [8.606, 9.774, 5.93], [2.785, 1.085, 13.719], [0.458, 9.242, 10.492], [7.469, 6.965, 10.12], [7.054, 9.508, 6.373], [6.368, 8.088, 10.491], [8.19, 2.834, 9.334], [7.572, 3.308, 14.39], [3.577, 5.791, 7.305], [1.561, 8.46, 11.365], [9.646, 9.429, 8.238], [1.666, 3.479, 5.378], [8.956, 7.614, 10.215], [0.365, 2.667, 7.476], [1.208, 5.41, 10.676], [4.75, 9.614, 17.514], [6.63, 6.561, 7.108], [2.725, 1.775, 7.0], [2.504, 6.864, 6.706], [7.392, 6.573, 8.553], [3.852, 4.735, 12.486], [3.399, 0.893, 10.859], [8.487, 9.481, 13.32], [6.426, 0.661, 8.681], [5.898, 0.218, 10.136], [6.825, 4.205, 11.64], [10.016, 9.482, 6.67], [9.395, 3.806, 5.606], [9.508, 3.186, 10.238], [7.277, 5.706, 11.14], [0.724, 7.405, 12.216], [0.58, 0.2, 6.487], [7.802, 9.782, 11.866], [1.262, 1.297, 7.49], [8.175, 3.65, 7.919], [7.003, 2.709, 5.679], [6.926, 3.282, 10.3], [2.612, 7.694, 10.405], [0.353, 3.848, 6.33], [1.536, 0.612, 8.918], [5.041, 6.431, 7.397], [9.949, 10.181, 13.414], [3.737, 4.37, 6.56], [6.391, 0.647, 15.073], [5.783, 1.675, 5.989], [3.136, 2.977, 5.994], [3.833, 5.636, 11.153], [4.432, 2.27, 5.262], [2.55, 3.721, 12.376], [7.929, 3.869, 6.332], [2.63, 6.076, 10.193], [1.96, 1.369, 10.286], [6.676, 9.743, 7.946], [6.801, 7.912, 6.203], [5.627, 1.62, 7.623], [6.175, 0.134, 5.547], [5.357, 4.098, 12.359], [0.434, 5.36, 6.946], [0.163, 8.031, 6.253], [10.102, 8.416, 9.405], [0.915, 1.293, 11.541], [1.83, 2.957, 9.991], [8.882, 4.684, 19.845], [0.928, 6.899, 7.159], [2.892, 5.455, 8.737], [7.207, 5.324, 6.222], [6.341, 9.55, 11.189], [1.462, 8.173, 16.049], [4.884, 10.626, 14.909], [6.445, 2.141, 14.441], [3.135, 3.605, 19.363], [1.567, 1.164, 22.832], [10.312, 9.27, 24.842], [7.831, 3.641, 12.808], [0.389, 3.175, 15.488], [3.315, 2.581, 23.316], [0.168, 8.46, 16.938], [8.42, 7.769, 19.13], [6.816, 1.211, 24.787], [0.426, 10.071, 20.102], [10.313, 7.829, 23.319], [3.453, 10.411, 20.212], [3.736, 1.782, 17.058], [8.376, 6.469, 20.714], [5.063, 8.944, 23.029], [3.556, 5.238, 20.491], [1.698, 6.412, 20.689], [6.684, 2.388, 21.181], [5.064, 10.417, 24.417], [8.575, 6.416, 22.833], [3.314, 1.212, 24.788], [8.561, 8.942, 23.031], [3.314, 8.852, 18.918], [0.748, 5.016, 16.133], [1.612, 7.703, 19.169], [6.81, 9.27, 24.845], [5.064, 3.695, 23.025], [6.815, 6.46, 24.788], [5.064, 5.167, 24.416], [5.077, 6.592, 20.77], [7.238, 4.739, 15.082], [10.317, 6.461, 24.792], [3.314, 6.462, 24.79], [3.315, 9.272, 24.843], [8.575, 1.164, 22.833], [1.566, 6.414, 22.833], [10.316, 1.21, 24.79], [1.599, 0.972, 20.732], [6.568, 5.246, 20.646], [8.564, 3.693, 23.03], [3.338, 2.338, 21.196], [5.043, 2.742, 19.274], [3.312, 7.708, 21.157], [1.563, 8.942, 23.032], [6.797, 7.679, 21.253], [6.944, 3.627, 19.54], [3.312, 7.832, 23.318], [6.812, 7.831, 23.319], [1.564, 10.417, 24.418], [2.683, 7.348, 16.764], [2.44, 3.445, 15.266], [3.179, 4.578, 17.67], [5.069, 1.168, 22.832], [10.316, 4.02, 24.84], [8.564, 10.416, 24.418], [6.812, 4.021, 24.841], [1.567, 3.692, 23.028], [1.566, 5.166, 24.417], [10.306, 3.283, 19.391], [3.316, 4.02, 24.842], [1.685, 2.204, 19.159], [5.072, 1.262, 20.694], [6.813, 2.583, 23.317], [10.292, 7.246, 21.035], [8.323, 2.318, 18.819], [8.568, 5.166, 24.417], [10.234, 8.713, 18.866], [8.891, 10.109, 18.021], [8.738, 1.379, 17.181], [10.316, 2.579, 23.316], [5.065, 6.417, 22.831], [4.834, 5.76, 16.063], [10.296, 5.048, 13.078], [2.184, 9.39, 15.179], [6.684, 4.77, 17.867], [0.01, 2.334, 21.113], [1.181, 4.72, 19.732], [2.198, 9.982, 17.697], [7.508, 10.158, 14.422], [10.258, 6.811, 13.549], [8.732, 7.887, 13.604], [0.86, 1.136, 15.427], [10.359, 2.642, 17.388], [5.215, 9.622, 12.344], [2.264, 9.473, 12.393], [6.634, 9.095, 18.155], [6.294, 10.341, 19.591], [2.784, 5.338, 15.84], [8.782, 2.664, 15.313], [3.688, 0.103, 12.467], [5.074, 7.711, 19.085], [6.518, 5.765, 16.433], [3.032, 0.478, 16.077], [0.227, 2.568, 13.466], [6.882, 0.74, 16.634], [6.888, 7.712, 16.83], [0.993, 7.167, 14.84], [0.859, 0.829, 13.505], [3.54, 5.566, 13.828], [0.629, 3.677, 11.57]]}, "run_times": ["melt and quench of 2 cells with the learned potential PET-MAD, 64 runs (172 atoms): 2,239 to 7,518 s each on 4 vCPUs (AMD EPYC, Intel Xeon).", "r²SCAN relaxation, 127 runs (172 atoms): 419 to 7,161 s each on 16 vCPUs (AMD EPYC, Intel Xeon).", "HSE06 single point, 3 runs (172 atoms): 728 to 854 s each on 16 vCPUs (AMD EPYC)."]}